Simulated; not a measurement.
{"formula": "CaScIn", "space_group": "Pnma", "property": "optical response and colour of a metal", "method": {"name": "r²SCAN", "program": "dft", "known_error": "In our tests on 21 metals, its reflectance near 633 nm missed the measured one by 4 percentage points in the median, but by 19 to 28 in copper, TiN and AuAl₂, and in an earlier test by 38 in VN."}, "notes": ["The spectrum is that of independent particles, without local fields or spin–orbit coupling. The free electrons' damping isn't calculated, but taken as 0.1 eV. The transitions between bands are smeared by 0.1 eV, and their lifetimes, which would smooth peaks and dips, are left out.", "A reflectance is a flat surface's at normal incidence, and the colour is that of its mirror reflection in daylight. They and ε are means over polarisations. The film is free-standing and has that mean ε, and the sunlight is AM1.5G. The sphere is far smaller than the wavelength, and a value for a range is a mean over photon energy."], "caution": "Some of these results are doubtful; see the notes after them.", "values": {"unscreened_plasma_energy_of_free_electrons_eV": null, "polarisation_of_plasmon_and_onset": "none, as they are those of the mean ε", "lowest_plasmon_eV": null, "interband_onset_eV": null, "reflectance_percent": {"450 nm": 49, "550 nm": 60, "633 nm": 58, "650 nm": 58}, "permittivity_at_633_nm": {"ε1": -3.4, "ε2": 20}, "interband_ε2": {"0.5 eV": 11, "0.75 eV": 36, "1 eV": 40, "1.25 eV": 37, "1.5 eV": 26, "2 eV": 20, "3 eV": 7.3, "5 eV": 5.7}, "plasmonic_quality_−ε1/ε2_at_633_nm": 0.17, "colour_CIELAB": {"L*": 81, "a*": -4, "b*": 10, "C*": 10}, "sunlight_absorbed_by_an_opaque_piece_percent": 43, "daylight_through_a_10_nm_film_percent": 29, "width_of_hyperbolic_range_eV": 0.0, "absorption_of_a_small_sphere_in_water_um2_per_um3": {"400 to 700 nm": 26, "700 to 1350 nm": 4.5}, "mean_interband_ε2_from_800_to_2500_nm": 33}, "structure": {"cell": {"a": 7.728, "b": 4.977, "c": 8.757}, "sites": [["Ca", "4c", 0.0126, 0.25, 0.1952], ["Sc", "4c", 0.1611, 0.25, 0.5755], ["In", "4c", 0.2752, 0.25, 0.902]], "relaxed_in": "r²SCAN", "starting_structure": "a calculated one from the Alexandria database"}, "ground_state": {"method": "r²SCAN", "program": "dft", "energy_above_hull_meV_per_atom": 49, "magnetic_order": "none"}, "notes_on_the_results": {"notes": ["In this method it is a semimetal, whose few free carriers depend on how the Fermi level is smeared. Their plasma energy comes out about 0.2 eV (0.2 along a, 0.2 along b and 0.1 along c), which is too rough to count as a value, and the plasmon gets none either.", "Up to 8 eV, the mean ε₂ of the transitions between bands has local peaks of 43 at 0.9 eV and 6.9 at 6.0 eV. It is already over 1 at 0.3 eV, the lowest energy that is looked at, so no onset is given.", "At 633 nm, depending on the polarisation, it reflects 61% along a, 57% along b and 56% along c, a contrast of 6 points by the unrounded values.", "Between 0.5 and 5 eV, a small sphere of it in water absorbs with its most prominent peak at 4.52 eV, where its cross-section for each volume is 70 μm² per μm³ and ε is −1.7 + 3.7i for the polarisation that absorbs most. The sphere's plasmon needs ε₁ near −3.5 and a small ε₂.", "From 4.01 eV to 4.76 eV, ε₁ is negative for one polarisation and positive for another, and that is the widest of several such stretches. But to count as hyperbolic it has to be larger in size than ε₂ in both, and no such range is 0.05 eV wide. Within that stretch it comes nearest at 4.57 eV, where ε is 0.54 + 4.3i along a, 2.1 + 5.7i along b and −1.4 + 3.5i along c.", "The remaining notes are on the crystal's structure and ground state.", "The ground state's bands, in r²SCAN, touch or overlap only slightly, and that functional can close a real gap."]}, "run_times": {"this_property": ["r²SCAN single point with independent-particle optics (12 atoms, 90 k-points, 45-point k-mesh for the optics, 200 bands, k·p interpolation between the k-points): 79 s on 4 vCPUs (Intel Xeon)."]}}